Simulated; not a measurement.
{"film": "amorphous AlN", "guest": "Rh", "method": "Plane-wave PAW DFT in our DFT code, at Γ, in fixed periodic cells with one added atom of the guest. Many starts were proposed by a learned potential, and r²SCAN found every structure here, with a cutoff of 330 eV, coarse grids and a held total spin. Energies are single points at those structures, with a free spin and the program's search for lower electronic states, in r²SCAN, r²SCAN+rVV10 and PBEsol at 570 eV, and in HSE06 and DD-PBE0 at 510 eV. (The cutoffs are smooth, and the program's warnings quote their upper ends, 10% higher.) Another method may prefer another site, spin or path than r²SCAN's. DD-PBE0 is PBE0 with 1/ε∞ of exact exchange, here 0.23. A full shell with a wide gap was tested for a magnetic state only in r²SCAN. There is no spin–orbit coupling, and no thermal or zero-point term. A cell's highest filled and lowest empty Kohn–Sham levels are given where they lie at the guest, shifted for its images, which can put them outside the gap.", "cells": "The film is modelled by 6 periodic cells, with no surface, which were chosen from 12 for a low energy and a wide gap. First the learned potential PET-MAD-S 1.6 quenched them from the melt at a median rate of about 100 K/ps, with springs to keep hot anions from pairing. r²SCAN, in an earlier build of our DFT code, then aged each by keeping whichever of over 100 local disturbances lowered it, and r²SCAN+rVV10 relaxed it to zero stress. This record uses 3 of them.", "check_against_measurements": "We found no measured energy of solution or charge level to check these against. Ten ions' bonds in silica, two silicate glasses and As₂Se₃ were a mean of 3.7% from those in X-ray absorption, and mostly too long, which missed our mark of 3%. The measured ions have compensating charges nearby, which these lack, and six are in a glass of another composition.", "known_errors": "Cells scatter by a median 0.14 eV, and in 10 trials another seed's first search moved the stablest energy by a mean of 0.15 eV (each about 6% of a typical one), and at worst by 0.65 eV. In cells four times as large, 9 energies at charge +1 moved by a mean of 0.02 eV (about 1%), 16 at +2 by 0.10 eV (2%), and 10 at higher charges by 0.25 eV (5%), and at worst by 0.53 eV. About a tenth of charged sites have a potential that is centred away from the guest, and can be further off. VASP's r²SCAN, at the same structures, differed from 21 energies of solution by a mean of 0.04 eV (1.5%). A search twice as hard found a site over 0.1 eV lower for 16 of 81 charges, and ended that much higher for 3. Real films have rarer and deeper sites, and other defects, than a few small cells do, and their density may differ.", "film_alone": {"atoms_in_a_cell": {"Al": 54, "N": 54}, "density_g_per_cm3": 3.11, "r²SCAN_permittivity_at_Γ_as_a_median_of_three_cells": {"static": 9.71, "optical": 4.26}, "gap_at_Γ_eV": {"r²SCAN": 2.81, "r²SCAN+rVV10": 2.77, "PBEsol": 2.27, "HSE06": 3.54, "DD-PBE0": 4.12}}, "definitions": "An energy of solution is that of moving one atom from its own crystal (fcc Rh, relaxed in each semilocal method on a dense mesh), or from the vacuum, to the lowest site found in a cell. Any electrons go to or from the middle of that method's gap. A real contact sets another Fermi level, and each eV higher adds the charge × 1 eV, so a negative energy needn't mean that the metal dissolves. A charge is the whole cell's, and needn't be the guest's oxidation state. Its images are corrected by Kumagai and Oba's scheme. Charges from −1 to +3 were tried. A learned potential relaxed over 100 starts in a cell, in its voids and its bonds, and at each charge r²SCAN relaxed the lowest few and some others. In cell 2 r²SCAN also started from low sites found there for Ir. The guest replaces no atom, so a slow reaction with the film could end lower. A charge has values only if r²SCAN leaves no loose electron, hole or spin in the film in at least half of the cells, though the film's own bonds may take up or give a pair of electrons. A level under 0 or over the gap lies in a band. Two of the film's atoms count as bonded up to 0.33 Å over their covalent radii's sum, unless both are Si, Ge, B or P and they share two or more N, O or C neighbours. A bond is listed as broken or made only if their distance also changes by over 0.5 Å, and a metal's contacts with metals, Si or Ge aren't listed.", "stablest_charge_at_mid-gap": {"r²SCAN": "−1", "r²SCAN+rVV10": "−1", "PBEsol": "−1", "HSE06": "−1", "DD-PBE0": "−1"}, "its_mean_energy_of_solution_eV": {"from_its_crystal": {"r²SCAN": 1.4, "r²SCAN+rVV10": 1.39, "PBEsol": 1.46}, "from_the_free_atom": {"r²SCAN": -4.01, "r²SCAN+rVV10": -4.4, "PBEsol": -5.21, "HSE06": -3.2, "DD-PBE0": -3.23}}, "references'_moments_μB": {"the_free_atom": 3.0}, "mean_charge_levels_over_the_valence_edge_eV": {"r²SCAN": {"+2/+1": 0.09, "+1/0": 0.97, "0/−1": 1.16}, "r²SCAN+rVV10": {"+2/+1": 0.06, "+1/0": 0.99, "0/−1": 1.17}, "PBEsol": {"+2/+1": -0.15, "+1/−1": 0.98}, "HSE06": {"+2/+1": 0.6, "+1/0": 1.61, "0/−1": 1.73}, "DD-PBE0": {"+2/+1": 0.87, "+1/0": 1.92, "0/−1": 2.02}}, "methods_agree_on": {"the_stablest_charge": true, "the_sign_from_its_crystal": true, "the_sign_from_the_free_atom": true}, "by_charge": {"−1": {"mean_from_its_crystal_eV": {"r²SCAN": 1.4, "r²SCAN+rVV10": 1.39, "PBEsol": 1.46}, "mean_from_the_free_atom_eV": {"r²SCAN": -4.01, "r²SCAN+rVV10": -4.4, "PBEsol": -5.21, "HSE06": -3.2, "DD-PBE0": -3.23}, "r²SCAN_lowest_sites": {"cell 1": {"from_its_crystal_eV": 0.97, "charge_correction_in_that_eV": 0.2, "film's_bonds_changed": {"broken": {"Al–N": 6}, "made": {"Al–N": 5}}, "neighbours_Å": "N 2.12, N 2.15, Al 2.21, N 2.43, Al 2.48", "guest's_Bader_charge_e": -1.09, "cell's_moment_μB": 0, "highest_filled_level": {"over_the_film's_valence_edge_eV": 1.03, "share_on_the_guest": 0.67}, "atoms_within_3.6_Å_of_the_guest_xyz": "N 1.05 1.81 0.33; N -1.30 -1.69 0.26; Al -1.65 0.08 -1.48; N 1.25 -0.74 1.95; Al 1.66 -0.09 -1.84; Al 2.23 0.62 1.17; Al -0.09 -2.11 1.56; Al 0.75 2.59 -1.28; N 2.95 0.18 -0.53; Al -2.83 -0.83 0.86; Al 0.16 2.65 1.65; N -0.57 1.49 2.91; Al 0.13 -0.16 3.33; N -3.37 -0.10 -0.82; Al -1.52 -3.09 -0.93; N 1.66 1.67 -2.70; N -1.56 0.55 -3.19"}, "cell 2": {"from_its_crystal_eV": 1.83, "charge_correction_in_that_eV": 0.25, "film's_bonds_changed": {"broken": {"Al–N": 4}, "made": {"Al–N": 2}}, "neighbours_Å": "N 2.10, N 2.13, Al 2.33, Al 2.38, Al 2.38, N 2.44", "guest's_Bader_charge_e": -1.15, "cell's_moment_μB": 0, "highest_filled_level": {"over_the_film's_valence_edge_eV": 1.34, "share_on_the_guest": 0.61}, "atoms_within_3.6_Å_of_the_guest_xyz": "N 0.02 0.84 -1.93; N -0.69 -0.89 1.81; Al 2.25 0.59 -0.07; Al 1.29 -1.88 -0.66; Al -1.78 0.89 -1.31; N -0.49 2.15 1.04; Al -0.69 0.91 2.41; Al -2.36 -1.36 0.99; N 2.65 -1.14 0.41; N -2.95 0.22 0.15; Al 0.27 -0.71 -2.89; Al 1.04 3.00 0.60; Al 1.31 2.11 -2.31; N 2.65 1.95 1.15; N 2.00 -1.54 -2.45; Al -0.02 -2.37 2.61"}, "cell 3": {"from_its_crystal_eV": 1.39, "charge_correction_in_that_eV": 0.21, "film's_bonds_changed": {"broken": {"Al–N": 6}, "made": {"Al–N": 5}}, "neighbours_Å": "N 2.17, Al 2.29, N 2.29, Al 2.31, Al 2.34, N 2.67, Al 2.67, N 2.71, Al 2.74", "guest's_Bader_charge_e": -1.31, "cell's_moment_μB": 0, "highest_filled_level": {"over_the_film's_valence_edge_eV": 0.7, "share_on_the_guest": 0.6}, "atoms_within_3.6_Å_of_the_guest_xyz": "N -1.38 -1.67 0.15; Al -0.25 0.64 -2.18; N 2.01 1.09 -0.15; Al 1.03 -1.87 -0.87; Al 0.56 -1.16 1.96; N -1.58 1.70 -1.31; Al 1.44 1.54 1.64; N -0.46 1.95 1.82; Al -1.83 1.96 0.54; Al -2.45 -0.89 1.41; N -1.10 -0.74 2.74; N -3.14 0.66 0.71; N 2.66 -2.00 -0.06; N 1.95 -0.06 2.70; Al 3.31 -0.28 -0.42; Al 1.97 2.45 -1.42; Al -3.15 0.71 -1.23; Al -1.48 -2.89 -1.18; N 0.74 2.07 -2.79; N 1.36 -1.86 -2.76"}}}, "0": {"mean_from_its_crystal_eV": {"r²SCAN": 1.64, "r²SCAN+rVV10": 1.61, "PBEsol": 1.63}, "mean_from_the_free_atom_eV": {"r²SCAN": -3.76, "r²SCAN+rVV10": -4.18, "PBEsol": -5.04, "HSE06": -3.16, "DD-PBE0": -3.19}, "r²SCAN_lowest_sites": {"cell 1": {"from_its_crystal_eV": 1.45, "film's_bonds_changed": {"broken": {"Al–N": 5}, "made": {"Al–N": 4}}, "neighbours_Å": "N 2.00, N 2.06, Al 2.24, N 2.44, Al 2.56", "guest's_Bader_charge_e": -0.64, "cell's_moment_μB": 1.0, "guest's_Hirshfeld_moment_μB": 0.68, "highest_filled_level": {"over_the_film's_valence_edge_eV": 0.24, "share_on_the_guest": 0.44}, "lowest_empty_level": {"over_the_film's_valence_edge_eV": 1.12, "share_on_the_guest": 0.61}, "atoms_within_3.6_Å_of_the_guest_xyz": "N 0.84 1.79 0.31; N -1.30 -1.56 0.35; Al -1.69 0.17 -1.46; N 1.24 -0.65 1.99; Al 1.74 0.08 -1.87; Al 2.19 0.75 1.24; Al -0.10 -2.04 1.66; N 2.93 0.35 -0.46; Al -2.86 -0.71 0.94; Al 0.75 2.84 -1.24; Al 0.15 2.76 1.68; Al 0.13 -0.04 3.38; N -0.56 1.61 2.95; Al -1.55 -2.95 -0.86; N -3.38 0.02 -0.76; N -1.56 0.66 -3.15"}, "cell 2": {"from_its_crystal_eV": 1.97, "film's_bonds_changed": {"broken": {"Al–N": 4}, "made": {"Al–N": 2}}, "neighbours_Å": "N 1.99, N 2.10, Al 2.38, Al 2.40, N 2.44, Al 2.44", "guest's_Bader_charge_e": -0.72, "cell's_moment_μB": 1.0, "guest's_Hirshfeld_moment_μB": 0.63, "highest_filled_level": {"over_the_film's_valence_edge_eV": 0.54, "share_on_the_guest": 0.38}, "lowest_empty_level": {"over_the_film's_valence_edge_eV": 1.2, "share_on_the_guest": 0.57}, "atoms_within_3.6_Å_of_the_guest_xyz": "N 0.02 0.83 -1.80; N -0.64 -0.88 1.79; Al 2.30 0.60 -0.01; Al -1.83 0.91 -1.26; N -0.47 2.13 1.10; Al 1.37 -1.93 -0.60; Al -0.69 0.92 2.49; Al -2.37 -1.35 1.05; N 2.65 -1.13 0.49; Al 0.29 -0.74 -2.84; N -2.95 0.23 0.21; Al 1.05 3.01 0.67; Al 1.33 2.12 -2.26; N 2.01 -1.54 -2.38; N 2.66 1.95 1.22; Al 0.00 -2.35 2.67; N 2.92 1.22 -1.70"}, "cell 3": {"from_its_crystal_eV": 1.5, "film's_bonds_changed": {"broken": {"Al–N": 3}, "made": {"Al–N": 2}}, "neighbours_Å": "N 2.07, N 2.13, Al 2.32, N 2.37, Al 2.46, Al 2.96", "guest's_Bader_charge_e": -0.63, "cell's_moment_μB": 1.0, "guest's_Hirshfeld_moment_μB": 0.56, "highest_filled_level": {"over_the_film's_valence_edge_eV": 0.71, "share_on_the_guest": 0.4}, "lowest_empty_level": {"over_the_film's_valence_edge_eV": 1.97, "share_on_the_guest": 0.46}, "atoms_within_3.6_Å_of_the_guest_xyz": "N -0.79 1.85 0.47; N 1.45 -1.47 -0.50; Al -1.45 -1.44 -1.09; N 0.20 1.20 -2.03; Al 1.27 -0.34 -2.07; Al 0.25 2.66 -0.93; Al 0.37 -2.83 0.13; Al -1.93 -1.45 1.72; Al 0.18 2.44 1.89; Al -2.49 1.55 1.18; Al -1.51 1.09 -2.63; N -0.41 -2.65 1.80; Al 2.92 -1.22 0.65; N -2.90 -1.66 0.13; N -2.37 -0.50 -2.34; N 1.92 1.90 2.26; N -2.46 0.17 2.55"}}}, "+1": {"mean_from_its_crystal_eV": {"r²SCAN": 2.08, "r²SCAN+rVV10": 2.0, "PBEsol": 1.78}, "mean_from_the_free_atom_eV": {"r²SCAN": -3.32, "r²SCAN+rVV10": -3.79, "PBEsol": -4.9, "HSE06": -3.0, "DD-PBE0": -3.05}, "r²SCAN_lowest_sites": {"cell 1": {"from_its_crystal_eV": 2.31, "charge_correction_in_that_eV": 0.11, "film's_bonds_changed": {"broken": {"Al–N": 4}, "made": {"Al–N": 4}}, "neighbours_Å": "N 2.05, N 2.11, N 2.34, Al 2.40, N 2.46, Al 2.49, Al 2.50", "guest's_Bader_charge_e": -0.15, "cell's_moment_μB": 0, "highest_filled_level": {"over_the_film's_valence_edge_eV": -0.2, "share_on_the_guest": 0.4}, "lowest_empty_level": {"over_the_film's_valence_edge_eV": 1.77, "share_on_the_guest": 0.5}, "atoms_within_3.6_Å_of_the_guest_xyz": "N 0.94 1.82 -0.16; N -1.50 -1.49 -0.03; N -0.29 0.47 2.27; Al 1.79 0.87 1.33; N 1.34 -0.66 -1.95; Al -1.92 -0.39 1.54; Al 0.14 -2.49 0.16; Al 1.28 1.28 -1.94; Al 2.53 -1.14 -0.59; Al -2.27 -1.02 -1.65; N -2.56 0.85 -1.58; N 3.19 0.35 0.18; Al -0.11 3.32 0.02; N 2.12 -2.72 0.36; Al 0.58 -2.26 -2.66; N -0.13 1.72 -3.10; N -1.07 -1.47 -3.08; N -3.16 0.87 1.46"}, "cell 2": {"from_its_crystal_eV": 2.11, "charge_correction_in_that_eV": 0.1, "film's_bonds_changed": {"broken": {"Al–N": 8}, "made": {"Al–N": 7}}, "neighbours_Å": "N 2.04, N 2.06, Al 2.35, N 2.55", "guest's_Bader_charge_e": -0.03, "cell's_moment_μB": 0, "highest_filled_level": {"over_the_film's_valence_edge_eV": -0.14, "share_on_the_guest": 0.61}, "lowest_empty_level": {"over_the_film's_valence_edge_eV": 1.72, "share_on_the_guest": 0.52}, "atoms_within_3.6_Å_of_the_guest_xyz": "N 0.77 -1.31 1.35; N 1.25 -0.55 -1.55; Al -1.40 -1.85 -0.37; N -0.90 1.46 -1.89; Al -0.28 -0.28 -2.55; N 2.56 0.80 0.76; Al 2.42 0.86 -1.12; Al 2.66 -1.00 1.19; N -2.69 -1.31 0.84; N -1.62 -1.55 -2.22; Al 1.52 1.91 2.04; Al 0.52 -0.67 3.11; Al 0.07 3.01 -1.37; Al 2.01 -2.28 -1.41; N 1.88 2.70 -1.30"}, "cell 3": {"from_its_crystal_eV": 1.83, "charge_correction_in_that_eV": 0.19, "film's_bonds_changed": {"broken": {"Al–N": 3}, "made": {"Al–N": 2}}, "neighbours_Å": "N 2.03, N 2.08, N 2.12, Al 2.34, Al 2.48, Al 3.09", "guest's_Bader_charge_e": -0.22, "cell's_moment_μB": 0, "lowest_empty_level": {"over_the_film's_valence_edge_eV": 1.26, "share_on_the_guest": 0.43}, "atoms_within_3.6_Å_of_the_guest_xyz": "N -0.80 1.79 0.52; N 0.13 1.04 -1.80; N 1.41 -1.50 -0.50; Al -1.48 -1.46 -1.07; Al 1.29 -0.43 -2.08; Al 0.23 2.66 -0.87; Al 0.34 -2.88 0.10; Al -2.04 -1.50 1.78; Al 0.17 2.42 1.93; N -0.44 -2.58 1.76; Al -2.53 1.54 1.21; Al -1.54 1.06 -2.59; Al 2.91 -1.25 0.65; N -2.91 -1.66 0.15; N -2.39 -0.53 -2.31; N 1.91 1.89 2.27; N -2.47 0.15 2.58"}}}, "+2": {"mean_from_its_crystal_eV": {"r²SCAN": 3.4, "r²SCAN+rVV10": 3.32, "PBEsol": 3.06}, "mean_from_the_free_atom_eV": {"r²SCAN": -2.01, "r²SCAN+rVV10": -2.47, "PBEsol": -3.61, "HSE06": -1.83, "DD-PBE0": -1.86}, "r²SCAN_lowest_sites": {"cell 1": {"from_its_crystal_eV": 3.66, "charge_correction_in_that_eV": 0.64, "film's_bonds_changed": {"broken": {"Al–N": 2}, "made": {"Al–N": 1}}, "neighbours_Å": "N 2.00, N 2.07, N 2.16, N 2.31, Al 2.40, N 2.55, Al 2.58", "guest's_Bader_charge_e": 0.29, "cell's_moment_μB": 1.0, "guest's_Hirshfeld_moment_μB": 0.59, "highest_filled_level": {"over_the_film's_valence_edge_eV": -0.5, "share_on_the_guest": 0.41}, "lowest_empty_level": {"over_the_film's_valence_edge_eV": 0.64, "share_on_the_guest": 0.52}, "atoms_within_3.6_Å_of_the_guest_xyz": "N -1.67 -1.00 -0.43; N 0.96 -1.80 -0.38; N 1.85 1.00 -0.51; N -1.01 2.07 0.13; Al 0.77 2.12 0.83; Al -2.40 0.72 -0.26; N 0.48 1.00 2.30; Al -0.84 -2.19 1.06; Al 1.93 -0.77 -1.60; Al -0.94 -1.19 -2.19; N 0.62 -2.06 2.33; Al 1.51 -0.45 2.77; Al 2.04 -2.34 1.09; N 0.84 -0.78 -3.15; Al 3.30 0.73 0.68; N 2.96 -0.84 1.59; Al -0.94 3.08 -1.37; Al 2.02 2.15 -1.96; Al 0.36 -3.37 -1.10; N -3.15 0.99 1.43"}, "cell 2": {"from_its_crystal_eV": 3.26, "charge_correction_in_that_eV": 0.59, "film's_bonds_changed": {"broken": {"Al–N": 3}, "made": {"Al–N": 2}}, "neighbours_Å": "N 1.99, N 2.02, N 2.02, Al 2.38, Al 2.48", "guest's_Bader_charge_e": 0.13, "cell's_moment_μB": 1.0, "guest's_Hirshfeld_moment_μB": 0.51, "lowest_empty_level": {"over_the_film's_valence_edge_eV": 0.29, "share_on_the_guest": 0.46}, "atoms_within_3.6_Å_of_the_guest_xyz": "N 0.01 0.36 -1.96; N -0.65 -1.15 1.53; N -0.48 1.77 0.86; Al 2.34 0.32 -0.28; Al -1.86 0.57 -1.54; Al -0.74 0.62 2.36; N 2.53 -1.43 0.19; Al 1.08 2.68 0.40; N -2.96 -0.06 -0.07; Al -2.42 -1.64 0.77; N 2.68 1.68 0.95; Al 0.30 -1.11 -3.11; Al 1.25 1.73 -2.55; Al 1.96 -2.77 -0.98; N 0.81 3.16 -1.39; Al -0.01 -2.66 2.39"}, "cell 3": {"from_its_crystal_eV": 3.28, "charge_correction_in_that_eV": 0.59, "film's_bonds_changed": {"broken": {"Al–N": 3}, "made": {"Al–N": 2}}, "neighbours_Å": "N 2.03, N 2.09, N 2.12, Al 2.34, Al 2.49, Al 3.05", "guest's_Bader_charge_e": -0.2, "cell's_moment_μB": 1.0, "guest's_Hirshfeld_moment_μB": 0.01, "highest_filled_level": {"over_the_film's_valence_edge_eV": -0.64, "share_on_the_guest": 0.49}, "atoms_within_3.6_Å_of_the_guest_xyz": "N -0.79 1.79 0.54; N 0.12 1.05 -1.80; N 1.41 -1.49 -0.51; Al -1.47 -1.46 -1.10; Al 1.29 -0.41 -2.08; Al 0.25 2.66 -0.85; Al 0.35 -2.87 0.09; Al -2.04 -1.46 1.75; Al 0.18 2.43 1.94; N -0.44 -2.55 1.74; Al -2.53 1.56 1.18; Al -1.54 1.06 -2.60; Al 2.92 -1.24 0.64; N -2.91 -1.65 0.13; N -2.38 -0.53 -2.34; N 1.92 1.92 2.27; N -2.46 0.19 2.57"}}}}, "charges_with_no_value": {"+3": "In r²SCAN a hole lies in the film, or in a new bond between its anions, in most or all of the cells."}, "doubts": ["Some of these results are doubtful; see the notes after them."], "notes_on_the_results": {"doubts": ["No lower charge than the stablest was tried.", "At charge +1 in cell 1, the film ends 0.13 eV lower in r²SCAN once the guest is taken out again, and that gain isn't counted.", "At charge +1 in cell 2, the film ends 0.13 eV lower in r²SCAN once the guest is taken out again, and that gain isn't counted.", "At charge +2 in cell 3, in r²SCAN, r²SCAN+rVV10, PBEsol and HSE06, a hole lies in the film, or in a new bond between its anions.", "At charge +2 in cell 3, in DD-PBE0, much of the spin lies in the film, away from the guest."]}, "run_times": ["the guest's starting places, by geometry alone, 3 runs: 8 to 11 s each on 4 vCPUs (AMD EPYC, Intel Xeon).", "relaxations with a learned potential, and not DFT, 30 runs (109 atoms): 3 to 17 s each on one shared H100.", "relaxations at each charge, in r²SCAN at the searches' cutoff, in our DFT code, 3 runs (109 atoms): 1,759 to 3,432 s each on 16 vCPUs (AMD EPYC 9755, Intel Xeon).", "relaxations at each charge, in r²SCAN at the searches' cutoff, in our DFT code, 7 runs (109 atoms): 80 to 1,273 s each on 4 vCPUs (AMD EPYC 9755, Intel Xeon).", "single points in r²SCAN, then r²SCAN+rVV10, then PBEsol, with the search for lower states, in our DFT code, 15 runs (108 to 109 atoms): 38 to 353 s each on 8 vCPUs (AMD EPYC, AMD EPYC 9755, Intel Xeon).", "single points in HSE06, then DD-PBE0, with the search for lower states, in our DFT code, 3 runs (108 atoms): 12 to 17 s each on one H200.", "relaxations of the film with the guest taken out, in r²SCAN at the searches' cutoff, in our DFT code, 6 runs (108 atoms): 138 to 366 s each on 4 vCPUs (AMD EPYC 9755).", "single points in r²SCAN, with the search for lower states, in our DFT code, 6 runs (108 atoms): 41 to 353 s each on 8 vCPUs (AMD EPYC 9755, Intel Xeon).", "single points in HSE06, then DD-PBE0, with the search for lower states, in our DFT code, 12 runs (109 atoms): 25 to 37 s each on one H100.", "the free atom in r²SCAN, in our DFT code (1 atoms): 34 s on 8 vCPUs (AMD EPYC).", "the free atom in r²SCAN+rVV10, in our DFT code (1 atoms): 91 s on 8 vCPUs (Intel Xeon).", "the free atom in PBEsol, in our DFT code (1 atoms): 21 s on 8 vCPUs (AMD EPYC).", "the free atom in HSE06, in our DFT code (1 atoms): 59 s on 8 vCPUs (Intel Xeon).", "the free atom in DD-PBE0, in our DFT code (1 atoms): 63 s on 8 vCPUs (Intel Xeon).", "the guest's own crystal, relaxed in r²SCAN, in our DFT code (1 atoms): 12 s on 8 vCPUs (AMD EPYC).", "the guest's own crystal, relaxed in r²SCAN+rVV10, in our DFT code (1 atoms): 25 s on 8 vCPUs (Intel Xeon).", "the guest's own crystal, relaxed in PBEsol, in our DFT code (1 atoms): 13 s on 8 vCPUs (AMD EPYC)."]}